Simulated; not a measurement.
{"formula": "Li7Co5O12", "space_group": "P-1", "property": "band gap", "method": {"name": "HSE06, without phonons or spin–orbit coupling", "program": "dft", "known_error": "In our tests on 44 magnetic insulators of 3d metals, HSE06 missed the measured gap, mostly an edge of absorption, by 0.7 eV on average, and was usually too wide."}, "notes": ["HSE06's band edges were sought on its k-mesh, at points where the ground state's bands lie at or near their edges, and where its own levels pointed to a narrower gap. So a place that symmetry doesn't fix is usually taken from those bands, and is only rough.", "Coordinates of k are in the reciprocal axes of the conventional cell.", "The remaining notes are on the crystal's structure and ground state.", "The crystal's structure is within 0.1 Å of space group C2/m.", "r²SCAN+U can choose the wrong magnetic order, or give one to a crystal that really has none.", "With a U, an order of the d orbitals can distort a crystal far more than it really does."], "structure": {"cell": {"a": 4.854, "b": 4.854, "c": 9.488, "alpha": 80.06, "beta": 85.26, "gamma": 60.23}, "sites": [["Li", "1a", 0, 0, 0], ["Li", "2i", 0.0016, 0.7545, 0.7498], ["Li", "2i", 0.3289, 0.0818, 0.7498], ["Li", "2i", 0.3308, 0.586, 0.2494], ["Co", "1g", 0, 0.5, 0.5], ["Co", "2i", 0.3297, 0.3297, 0], ["Co", "2i", 0.3338, 0.8331, 0.4999], ["O", "2i", 0.0012, 0.1288, 0.6106], ["O", "2i", 0.0073, 0.3929, 0.8877], ["O", "2i", 0.3322, 0.2045, 0.3909], ["O", "2i", 0.3349, 0.4622, 0.6091], ["O", "2i", 0.3555, 0.9698, 0.1123], ["O", "2i", 0.3583, 0.6786, 0.8892]], "relaxed_in": "r²SCAN+U (U = 2.3 eV on Co)", "starting_structure": "a calculated one from the Materials Project"}, "values": {"band_gap_eV": 2.46, "gap_type": "indirect", "valence_top_at": "near k = (0.2, 0.31, −0.36)", "conduction_bottom_at": "zone-boundary point k = (0.5, 0.5, 0.5)", "least_direct_gap_eV": 2.51, "least_direct_gap_at": "near k = (−0.16, 0.14, 0.51)", "sizes_of_the_largest_moments_within_atomic_spheres_μB": {"Co": 0.94}}, "ground_state": {"method": "r²SCAN+U", "program": "dft", "energy_above_hull_meV_per_atom": 0, "band_gap_eV": 1.36, "magnetic_order": "antiferromagnetic"}, "notes_on_the_results": {"notes": ["The remaining notes are on the crystal's structure and ground state.", "The crystal's relaxation began in space group C2/m with 24 atoms in the primitive cell, and didn't keep that symmetry."]}, "run_times": {"this_property": ["HSE06 single point with band energies (24 atoms, 50 k-points, bands at 12 k-points, spin-polarised): 3.2 min on 16 vCPUs (Intel Xeon)."]}}